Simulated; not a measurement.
{"formula": "LiLu(CO3)2", "space_group": "R-3", "property": "electric field gradients and quadrupole couplings", "method": {"name": "r²SCAN", "program": "dft", "known_error": "In our tests on 74 crystals, 83 quadrupole couplings of various elements lay typically 10% from the measured ones, and within 25% four times in five, though small ones can be far off."}, "notes": ["The gradients are for atoms at rest. Vzz is the tensor's principal value of largest size. A coupling is the size of eQVzz/h, for the isotope's tabulated quadrupole moment Q (Stone, IAEA, INDC(NDS)-0833, 2021).", "Spin–orbit coupling is left out, which can move the gradients at and beside Lu. In our tests it moved some heavy elements' by next to nothing, and Bi's in Bi₂Se₃ by over half.", "The remaining notes are on the crystal's structure and ground state.", "The gap in r²SCAN is typically 20 to 30% too narrow, by our tests."], "caution": "Some of these results are doubtful; see the notes after them.", "structure": {"cell": {"a": 4.797, "c": 15.614}, "sites": [["Li", "3a", 0, 0, 0], ["Lu", "3b", 0, 0, 0.5], ["C", "6c", 0, 0, 0.2515], ["O", "18f", -0.0081, 0.2638, 0.2508]], "relaxed_in": "r²SCAN", "starting_structure": "a calculated one, made by putting other elements into a structure from the Materials Project or the Crystallography Open Database and relaxing it with the learned potential PET-OMat"}, "values": {"sites": {"Li": {"Vzz_1e21_V_per_m2": -0.043, "asymmetry": 0.0, "Vzz_axis": "along c", "isotope": "7Li", "quadrupole_coupling_size_MHz": 0.042, "highest_NQR_line_MHz": 0.021}, "Lu": {"Vzz_1e21_V_per_m2": -8.37, "asymmetry": 0.0, "isotope": "175Lu", "quadrupole_coupling_size_MHz": 706, "highest_NQR_line_MHz": 151}, "C": {"Vzz_1e21_V_per_m2": 3.07, "asymmetry": 0.0}, "O": {"Vzz_1e21_V_per_m2": 12.2, "asymmetry": 0.92, "isotope": "17O", "quadrupole_coupling_size_MHz": 7.56, "highest_NQR_line_MHz": 2.03}}}, "ground_state": {"method": "r²SCAN", "program": "dft", "energy_above_hull_meV_per_atom": 0, "magnetic_order": "none"}, "notes_on_the_results": {"notes": ["Where the asymmetry is near 1, Vzz's sign and axis say little.", "The remaining notes are on the crystal's structure and ground state.", "Learned potentials relaxed some other structures of this formula and put them higher, and DFT didn't calculate them, so one may still be lower."]}, "run_times": {"this_property": ["r²SCAN single point with electric field gradients (10 atoms, 432 k-points): 6 s on 4 vCPUs (AMD EPYC)."]}}